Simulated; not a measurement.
{"formula": "Ba5Sn2Bi", "space_group": "I4/mcm", "property": "electric field gradients and quadrupole couplings", "method": {"name": "r²SCAN", "program": "dft", "known_error": "In our tests on 74 crystals, none a known magnet or with a U, 83 quadrupole couplings lay typically 10% from the measured ones, but small ones can be far off, and in four salts with nearly degenerate d orbitals Fe's Mössbauer splittings were mostly 1.6 to 3 times too large."}, "notes": ["The gradients are for atoms at rest. Vzz is the tensor's principal value of largest size. A coupling is the size of eQVzz/h, for the isotope's tabulated quadrupole moment Q (Stone, IAEA, INDC(NDS)-0833, 2021, and for Bi arXiv:2503.19488). A site's number counts its element's sites in the structure's order. The gradients are calculated with harder PAW data than usual, which can change the gradients at elements other than Bi by about a tenth.", "Spin–orbit coupling is left out, which can move the gradients at and beside Sn and Bi. In our tests it moved some heavy elements' by next to nothing, and Bi's in Bi₂Se₃ by over half.", "The gradients are those of the magnetic state, whose order, uneven filling of the orbitals or slight distortion can give a site a gradient or an asymmetry that the structure's symmetry forbids. Where it makes a site's atoms differ, the largest is given. An NQR line leaves out the hyperfine field of that order, which would split it.", "The remaining notes are on the crystal's structure and ground state.", "r²SCAN can give a metal moments that are too large, or that the real one lacks, and can choose the wrong order."], "caution": "The crystal's structure or ground state is in some doubt; see the notes after the results.", "structure": {"cell": {"a": 9.17, "c": 16.684}, "sites": [["Ba", "4c", 0, 0, 0], ["Ba", "16l", 0.172, 0.672, 0.1442], ["Sn", "8h", 0.3838, 0.8838, 0], ["Bi", "4a", 0, 0, 0.25]], "relaxed_in": "r²SCAN", "starting_structure": "a calculated one from the Alexandria database"}, "values": {"sites": {"Ba1": {"Vzz_1e21_V_per_m2": 13.7, "asymmetry": 0.0, "isotope": "137Ba", "quadrupole_coupling_size_MHz": 78.4, "highest_NQR_line_MHz": 39.2}, "Ba2": {"Vzz_1e21_V_per_m2": 3.82, "asymmetry": 0.04, "isotope": "137Ba", "quadrupole_coupling_size_MHz": 21.8, "highest_NQR_line_MHz": 10.9}, "Sn": {"Vzz_1e21_V_per_m2": 21.9, "asymmetry": 0.18}, "Bi": {"Vzz_1e21_V_per_m2": 11.2, "asymmetry": 0.0, "Vzz_axis": "along c", "isotope": "209Bi", "quadrupole_coupling_size_MHz": 114, "highest_NQR_line_MHz": 19.0}}}, "ground_state": {"method": "r²SCAN", "program": "dft", "energy_above_hull_meV_per_atom": 3, "magnetic_order": "ferromagnetic", "kind_of_order_is_decided_in_this_method": false}, "notes_on_the_results": {"notes": ["By Löwdin's projections, Bi's p orbital along the axis of Vzz holds 1.30 electrons, and the two across it 1.33 each on average. These counts move charge from anions to cations, so they compare only between sites with like neighbours, and to about 0.03 electron. In our tests an imbalance of under 0.2 electron followed the gradient poorly.", "The remaining notes are on the crystal's structure and ground state.", "The magnetic order is undecided, since a rougher run with opposed spins, which are slight within the atomic spheres, ended near or below parallel spins and wasn't followed up."]}, "run_times": {"this_property": ["r²SCAN single point with electric field gradients (16 atoms, 75 k-points, spin-polarised, 800 eV cutoff): 97 s on 16 vCPUs (AMD EPYC).", "r²SCAN single point (16 atoms, 75 k-points, spin-polarised): 30 s on 16 vCPUs (AMD EPYC).", "Together these used 34 vCPU-minutes."]}}